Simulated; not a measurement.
{"formula": "TlDySe2", "space_group": "R-3m", "property": "lattice thermal conductivity", "of": {"temperature_K": 600}, "method": {"name": "the phonons' Boltzmann equation with three-phonon, four-phonon and isotope scattering, and wave-like tunnelling between branches, on forces from r²SCAN+rVV10", "program": "Our DFT code, phono3py 4.13 and FourPhonon 1.3, with our own scripts for the force constants", "known_error": "In our test of r²SCAN near 300 K on 7 crystals with such strongly damped phonons, it was typically a factor of 1.4 from the measured value, and mostly too low."}, "notes": ["The crystal is taken as perfectly ordered, and any mixing of its elements on one kind of site, as in a solid solution, would usually lower the conductivity, and greatly if their masses differ widely.", "The conductivity is a mean over directions, for the perfect lattice as it is at 0 K, whether or not that survives to this temperature.", "The force constants were fitted to the forces in 108 randomly displaced supercells, with Born charges found by perturbation theory in our DFT code with r²SCAN.", "The strongest bonds set the cubic forces' share, which says little of a loosely held atom.", "The carriers' medians are weighted by the heat that each mode carries, and that of the free path needn't be the product of the other two. These medians follow whichever modes still carry the heat, so more scattering can raise them.", "Branches are counted from the lowest at each wavevector.", "The phonons' mesh has 3,969 wavevectors, and a listed mode's share of the heat is that of all its equivalent wavevectors together. The modes nearest Γ also stand for the longer waves that the mesh misses, so their shares, and those of the lowest frequencies, depend on the mesh. The four-phonon rates are sampled at random, so the lifetime and share of a mode that is scattered mostly that way can be far off.", "Tunnelling between branches is in the conductivity, and is left out of the shares of the heat and of the medians.", "The 4f levels of Dy, which scatter phonons and hold heat in a real crystal, are left out.", "Wavevectors q are in the reciprocal axes of the conventional cell.", "The vibrations are calculated without spin–orbit coupling, which can shift them with such heavy atoms.", "Our tests of these vibrations against measurement had no crystal with a partly filled 4f shell in the core.", "The remaining notes are on the crystal's structure and ground state.", "Dy is calculated as trivalent, with its 4f electrons held in the core, so their moment and levels are left out. Its PAW file is pslibrary's, regenerated with an added f projector that was set by agreement with VASP.", "The gap in r²SCAN+rVV10 is typically 20 to 30% too narrow, by our tests.", "The ground state's values with spin–orbit coupling are our DFT code's without it, plus the changes that VASP finds in r²SCAN, since our DFT code can't add it with our PAW files that hold 4f electrons in the core."], "caution": "Some of these results are doubtful; see the notes after them.", "structure": {"cell": {"a": 4.127, "c": 23.085}, "sites": [["Tl", "3a", 0, 0, 0], ["Dy", "3b", 0, 0, 0.5], ["Se", "6c", 0, 0, 0.2353]], "relaxed_in": "r²SCAN+rVV10", "starting_structure": "a calculated one from the Materials Project"}, "values": {"conductivity_W_per_m_K": 0.74, "conductivity_by_axis_W_per_m_K": {"a": 0.8, "b": 0.8, "c": 0.61}, "isotopically_pure_conductivity_W_per_m_K": 0.74, "conductivity_in_100_nm_grains_W_per_m_K": 0.63, "conductivity_by_axis_within_one_100_nm_grain_W_per_m_K": {"a": 0.72, "b": 0.72, "c": 0.47}, "frequency_below_which_heat_is_carried_in_100_nm_grains_cm-1": {"50%": 52, "90%": 146}, "percent_of_heat_by_the_lowest_three_branches_in_100_nm_grains": 47, "lattice_thermal_diffusivity_mm2_per_s": 0.51, "isochoric_heat_capacity_MJ_per_m3_K": 1.45, "heat_carriers": {"median_free_path_nm": 4.0, "median_speed_km_per_s": 1.6, "median_lifetime_ps": 2.8, "percent_of_heat_capacity_that_carries_half_the_heat": 2.1}, "frequency_below_which_heat_is_carried_cm-1": {"50%": 36, "90%": 143}, "percent_of_heat_by_frequency_cm-1": {"0 to 20": 32, "20 to 40": 19, "40 to 60": 11, "60 to 80": 10, "80 to 100": 10, "100 to 120": 1, "120 to 140": 4, "140 to 160": 8, "over 160": 3}, "percent_of_heat_by_branch": {"1": 21, "2": 17, "3": 17, "4": 7, "5": 13, "6": 10, "7 to 12": 15}, "modes_that_carry_the_most_heat": [{"branch": 3, "at": "q = (1/21, 0, 0)", "equivalent_wavevectors": 6, "frequency_cm-1": 15, "speed_km_per_s": 3.3, "lifetime_ps": 25, "percent_of_heat": 4.0}, {"branch": 3, "at": "q = (0, 0, 1/3)", "equivalent_wavevectors": 2, "frequency_cm-1": 15, "speed_km_per_s": 3.2, "lifetime_ps": 52, "percent_of_heat": 3.2}, {"branch": 1, "at": "q = (0, 1/21, 1/3)", "equivalent_wavevectors": 6, "frequency_cm-1": 12, "speed_km_per_s": 1.8, "lifetime_ps": 69, "percent_of_heat": 3.1}, {"branch": 2, "at": "q = (1/21, 0, 1/3)", "equivalent_wavevectors": 6, "frequency_cm-1": 12, "speed_km_per_s": 1.9, "lifetime_ps": 57, "percent_of_heat": 3.0}, {"branch": 2, "at": "q = (1/21, 1/21, 1/3)", "equivalent_wavevectors": 12, "frequency_cm-1": 17, "speed_km_per_s": 2.1, "lifetime_ps": 21, "percent_of_heat": 2.0}, {"branch": 3, "at": "q = (0, 1/21, 1/3)", "equivalent_wavevectors": 6, "frequency_cm-1": 20, "speed_km_per_s": 3.0, "lifetime_ps": 15, "percent_of_heat": 1.8}, {"branch": 2, "at": "q = (1/21, 0, 0)", "equivalent_wavevectors": 6, "frequency_cm-1": 9, "speed_km_per_s": 2.1, "lifetime_ps": 28, "percent_of_heat": 1.8}, {"branch": 1, "at": "q = (1/21, 1/21, 1/3)", "equivalent_wavevectors": 12, "frequency_cm-1": 16, "speed_km_per_s": 1.8, "lifetime_ps": 23, "percent_of_heat": 1.7}], "heat_capacity_weighted_anharmonic_linewidth_percent_of_frequency": 6.8, "that_linewidth_without_four_phonon_scattering_percent": 3.3, "cubic_forces_at_classical_thermal_displacements_percent_of_harmonic": 29, "four_phonon_percent_of_heat_carrying_phonons_scattering": 30, "tunnelling_percent_of_conductivity": 14}, "ground_state": {"method": "r²SCAN+rVV10", "program": "our DFT code", "energy_above_hull_meV_per_atom": 0, "magnetic_order_without_4f_moments": "none"}, "notes_on_the_results": {"notes": ["The conductivity would be 54% higher without four-phonon scattering, and unchanged in the relaxation-time approximation.", "Our own correction for the longest sound waves, which phono3py's mesh samples poorly, gives 8% of the conductivity.", "The grains' walls are taken to scatter every phonon. The conductivity in grains includes 0.10 W/(m K) of tunnelling, which was calculated again with the walls' scattering added to the modes' widths. The values by axis within one grain include tunnelling.", "Tunnelling isn't calculated again for the mean values without four-phonon scattering and with one isotope of each element, but is held at 0.10 W/(m K).", "By the fitted force constants, the lowest optical mode at Γ is 44 cm⁻¹, moving the atoms mostly perpendicular to c, with 61% of its kinetic energy on Tl, 25% on Dy and 14% on Se; and the lowest mode of the waves that double the cell, at q = (0, 0, 3/2), is 34 cm⁻¹, moving the atoms mostly perpendicular to c, with 99% of its kinetic energy on Tl. Under 40 cm⁻¹ the fit can be off by tens of cm⁻¹, and can hide a weak instability. A mode can be low because its atoms are heavy, so these shares needn't show which atom is held most loosely.", "At 600 K its phonons are strongly damped. Heat then also shifts their frequencies, which is left out, and can change the value by a third or more.", "A separate calculation of its harmonic spectrum, by frozen waves, found no imaginary mode at its own wavevectors."]}, "run_times": {"this_property": ["Drawing of randomly displaced supercells: 1 s on 4 vCPUs (AMD EPYC).", "Our DFT code, r²SCAN+rVV10 single point, 46 runs: from 11 s (24 atoms, 12 k-points) to 28 s (32 atoms, 24 k-points) on 16 vCPUs (AMD EPYC), summing to 12 min.", "Our DFT code, r²SCAN+rVV10 single point, 66 runs: from 11 s (16 atoms, 2×2×2 k-mesh) to 47 s (28 atoms, 8 k-points) on 4 vCPUs (AMD EPYC), summing to 28 min.", "Our DFT code, r²SCAN DFPT permittivity and Born charges with their ground state (4 atoms, 196 k-points, 256-point k-mesh for the field's response in a reduced basis, 2,376-point k-mesh for the sum of the electric susceptibility): 4.0 min on 4 vCPUs (AMD EPYC).", "phono3py and FourPhonon, phonon Boltzmann transport with three-phonon scattering and randomly sampled four-phonon processes, after a fit of force constants to given forces (4 atoms, 3,969 three-phonon q-points): 4.3 min on 16 vCPUs (Intel Xeon).", "Together these used 6.4 vCPU-hours."]}}